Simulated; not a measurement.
{"material": "amorphous SiO₂/largely crystalline HfO₂ with an oxide layer of 75% La and 25% Li", "family": "dipole layers between amorphous silica and largely crystalline hafnia", "design": {"dopant": "La", "codopant": "Li", "share": 25}, "added_cations_1e14_per_cm2": {"La": 5.44, "Li": 1.81}, "method": "Learned potentials made this structure. NEP89 quenched the two films, and PET-MAD relaxed them, and then, with every mass set to 25 u, melted the middle of the stack at 5000 K, held it at 3200 K for 4.5 ps, cooled it to 1400 K in 9 ps and then to 100 K, and relaxed it. r²SCAN at 500 eV (PAW, Γ point, dipole correction) then relaxed it for up to 12 steps, towards 0.12 eV/Å. Atoms tagged 0 stayed where the potentials put them, and those tagged 2 moved as one body. The undoped stacks' and crystalline oxides' values were calculated beforehand in the DFT code, with the same PAW files. A threshold shift is the vacuum step of a blank, which is the same stack with a layer of HfO₂, less this stack's.", "check_against_measurements": "This method missed its check: for six elements, differences between mean shifts were 0.32 V off, where 0.25 was allowed and predicting no change gives 0.44. That supports a large change's direction, and not its size. The other quantities are unchecked. No measured shift was compared for Li.", "limits": "There is no silicon channel, gate metal or fixed charge, and the layer was put at the interface by hand. The potentials have no explicit long-range electrostatics. PET-MAD's energies favour large dipoles more than r²SCAN's do, so it probably exaggerates differences between layers. The slab's free faces can set its gap. The melt's height is fixed by an assumed volume for each oxide, which the added thickness mostly repeats.", "note": "This is one small glass. Its step scatters from glass to glass by 0.6 to 1.2 V, depending on the layer, so only the mean of many is a prediction. A state's shares are as the DFT code divides it among the atoms, and another division would give other shares.", "zero_of_the_shifts": "The blank only adds HfO₂ to HfO₂, which should shift nothing, yet its vacuum step lies 0.26 ± 0.05 V from that of the stack with no layer, for an unknown cause. So the zero of these shifts is unsure by about that much, and those from the blank were mostly more negative than the measured ones.", "threshold_shift_of_all_cells_V": {"mean": -0.738, "standard_error": 0.068, "cells": 127, "mean_from_the_stack_with_no_layer": -0.471}, "r2SCAN": {"vacuum_step_hafnia_less_silica_eV": -0.197, "slab_gap_eV": 4.043, "highest_filled_state_shares": {"O": 0.95, "Si": 0.0, "Hf": 0.05, "La": 0.0, "Li": 0.0}, "lowest_empty_state_shares": {"O": 0.52, "Si": 0.04, "Hf": 0.24, "La": 0.19, "Li": 0.01}, "threshold_shift_V": -1.665, "largest_force_left_eV_per_angstrom": 2.688, "dopants": {"La": {"effective_coordination_number": 5.09, "oxygen_bond_angstrom": 2.409, "share_of_its_oxygens_on_Si": 0.52, "share_of_its_oxygens_on_Hf": 0.68}, "Li": {"effective_coordination_number": 3.38, "oxygen_bond_angstrom": 1.957, "share_of_its_oxygens_on_Si": 0.86, "share_of_its_oxygens_on_Hf": 0.29}}, "Si_O_Si_bridges": 40, "oxygens_on_one_Si": 16, "O_O_bonds": 0}, "structure_from_the_learned_potentials": {"cell_angstrom": [10.5, 10.5, 29.0], "elements": "O O O O Si O Si O O O O O Si O O Si Si Si O Si Si O O O Si O Si O O Si O O O Si O O O O O Si Si O O Si O O O O O Si Si O O O O O O Si Si O Si O O O Si Si O O Si O O Si O Hf Hf O O O O O O O O O O O O Hf O O Hf Hf O O O Hf Hf O O Hf O Hf Hf O Hf Hf Hf Hf O O Hf O Hf O O O O O O O O O O Hf O O O O Hf Hf Hf Hf O O O O Hf O Hf O O Hf O O O La La La O Li O O O O O La Li O La O La O", "tags": "010011110010000101000110111100010010000011101100100010111111000110101101212112222211122112221222111211121121112222121111211121222112122222212111111111111111111111", "positions_angstrom": [[7.958, 3.794, 7.654], [6.223, 8.901, 10.134], [5.118, 6.359, 5.354], [9.864, 5.05, 6.103], [2.91, 9.65, 9.574], [1.13, 1.617, 11.925], [5.833, 3.635, 13.85], [5.912, 0.947, 11.304], [9.252, 0.925, 7.805], [0.346, 1.408, 5.672], [5.475, 3.232, 12.277], [6.62, 9.999, 7.668], [1.799, 3.466, 8.616], [5.679, 4.941, 7.442], [5.818, 0.955, 5.495], [2.723, 7.311, 11.711], [1.825, 1.175, 6.35], [5.474, 6.539, 13.238], [1.164, 7.209, 6.561], [4.845, 2.131, 6.045], [5.746, 4.946, 5.81], [6.361, 3.368, 9.762], [7.964, 9.629, 12.008], [1.703, 10.051, 6.355], [0.929, 1.36, 10.347], [9.213, 7.144, 12.92], [8.311, 6.373, 11.814], [6.715, 6.224, 12.189], [5.318, 7.782, 7.683], [0.31, 5.913, 7.135], [3.46, 8.271, 6.009], [4.25, 6.93, 12.237], [8.858, 8.914, 8.834], [5.643, 9.071, 8.617], [2.923, 8.742, 10.918], [2.117, 8.838, 8.434], [7.311, 4.863, 5.345], [4.976, 3.59, 5.293], [1.847, 2.175, 7.638], [2.095, 8.552, 6.835], [9.404, 7.515, 9.422], [10.171, 2.078, 13.982], [7.715, 0.554, 9.778], [9.296, 1.217, 6.176], [2.343, 6.02, 10.849], [3.096, 3.682, 9.502], [4.357, 10.012, 8.935], [9.771, 6.56, 8.16], [8.098, 6.951, 10.268], [6.4, 3.652, 8.126], [5.002, 7.804, 6.083], [8.697, 2.614, 5.6], [0.028, 7.716, 10.529], [8.28, 0.032, 5.626], [10.243, 0.259, 10.158], [8.016, 2.543, 11.769], [7.407, 3.631, 14.114], [9.023, 0.004, 9.07], [6.951, 10.229, 10.95], [4.324, 0.421, 15.798], [6.719, 10.214, 6.03], [3.318, 1.574, 5.772], [5.481, 2.404, 7.556], [1.614, 7.507, 12.892], [1.166, 1.606, 13.586], [8.514, 4.124, 6.157], [2.268, 0.593, 9.881], [6.064, 8.851, 5.406], [6.535, 2.499, 11.174], [5.858, 7.631, 14.269], [1.253, 4.799, 7.867], [5.257, 1.656, 16.28], [6.281, 2.498, 21.883], [9.264, 7.864, 16.967], [7.746, 2.496, 23.275], [9.39, 1.358, 17.712], [1.71, 1.392, 16.464], [1.028, 5.998, 21.886], [1.028, 9.503, 21.882], [1.031, 2.501, 21.892], [9.004, 9.511, 21.685], [3.792, 7.752, 23.642], [4.968, 0.838, 20.112], [1.97, 2.896, 18.821], [5.564, 6.081, 18.101], [6.598, 4.244, 23.705], [3.755, 9.512, 21.686], [2.462, 10.16, 15.687], [4.493, 2.441, 17.512], [3.79, 4.25, 23.652], [5.168, 7.746, 22.176], [7.751, 5.995, 23.274], [4.717, 4.2, 19.985], [1.353, 7.751, 23.695], [9.006, 2.499, 21.693], [5.162, 0.748, 22.175], [4.114, 6.132, 19.375], [3.243, 8.318, 15.84], [5.164, 7.73, 20.142], [10.412, 0.751, 22.177], [0.254, 3.881, 16.974], [7.666, 10.398, 17.918], [4.259, 9.514, 19.488], [6.604, 7.746, 23.701], [1.918, 7.29, 16.992], [9.261, 3.64, 12.998], [7.751, 9.5, 23.272], [3.826, 2.37, 19.481], [10.49, 0.986, 20.027], [8.874, 8.916, 18.593], [2.5, 5.998, 23.272], [6.278, 9.498, 21.886], [2.499, 2.5, 23.28], [9.038, 4.25, 23.649], [2.791, 0.375, 19.002], [1.346, 0.748, 23.704], [8.068, 6.339, 17.145], [5.748, 9.601, 18.126], [1.183, 9.449, 17.206], [10.115, 4.173, 20.074], [9.038, 0.748, 23.65], [0.256, 6.645, 18.12], [2.649, 5.463, 18.077], [8.887, 2.237, 19.62], [6.595, 0.748, 23.701], [7.823, 9.057, 16.233], [3.788, 0.751, 23.648], [1.35, 4.252, 23.707], [10.416, 7.751, 22.173], [0.954, 0.753, 18.256], [0.536, 6.111, 14.168], [10.414, 4.248, 22.181], [3.174, 7.92, 18.574], [9.005, 6.001, 21.689], [9.042, 7.752, 23.642], [3.758, 5.996, 21.689], [2.499, 9.503, 23.27], [3.755, 2.503, 21.694], [5.163, 4.245, 22.18], [6.814, 1.4, 16.561], [6.279, 5.994, 21.89], [0.797, 4.69, 18.606], [0.789, 4.607, 12.709], [0.223, 7.652, 15.517], [5.069, 5.093, 13.935], [7.617, 5.819, 19.308], [2.874, 3.946, 11.741], [2.614, 3.52, 16.139], [2.391, 2.579, 13.939], [0.458, 5.804, 11.104], [5.104, 2.796, 15.043], [9.538, 4.862, 14.614], [1.99, 5.733, 15.48], [1.409, 0.022, 13.964], [0.69, 2.847, 9.74], [8.578, 3.374, 16.355], [6.172, 7.036, 10.522], [7.955, 3.734, 18.553], [5.736, 7.874, 16.467], [7.517, 0.92, 19.609], [10.186, 9.157, 12.445], [9.031, 4.989, 11.515]]}, "structure_after_r2SCAN": {"cell_angstrom": [10.5, 10.5, 29.0], "elements": "O O O O Si O Si O O O O O Si O O Si Si Si O Si Si O O O Si O Si O O Si O O O Si O O O O O Si Si O O Si O O O O O Si Si O O O O O O Si Si O Si O O O Si Si O O Si O O Si O Hf Hf O O O O O O O O O O O O Hf O O Hf Hf O O O Hf Hf O O Hf O Hf Hf O Hf Hf Hf Hf O O Hf O Hf O O O O O O O O O O Hf O O O O Hf Hf Hf Hf O O O O Hf O Hf O O Hf O O O La La La O Li O O O O O La Li O La O La O", "tags": "010011110010000101000110111100010010000011101100100010111111000110101101212112222211122112221222111211121121112222121111211121222112122222212111111111111111111111", "positions_angstrom": [[7.958, 3.794, 7.654], [6.218, 8.897, 10.131], [5.118, 6.359, 5.354], [9.864, 5.05, 6.103], [2.92, 9.636, 9.588], [0.966, 1.63, 11.948], [5.904, 3.646, 13.834], [5.894, 0.977, 11.278], [9.252, 0.925, 7.805], [0.346, 1.408, 5.672], [5.516, 3.285, 12.256], [6.62, 9.999, 7.668], [1.799, 3.466, 8.616], [5.679, 4.941, 7.442], [5.818, 0.955, 5.495], [2.689, 7.277, 11.663], [1.825, 1.175, 6.35], [5.457, 6.551, 13.217], [1.164, 7.209, 6.561], [4.845, 2.131, 6.045], [5.746, 4.946, 5.81], [6.362, 3.391, 9.752], [7.934, 9.661, 12.007], [1.703, 10.051, 6.355], [0.903, 1.349, 10.369], [9.112, 7.14, 12.867], [8.242, 6.354, 11.758], [6.636, 6.249, 12.089], [5.318, 7.782, 7.683], [0.31, 5.913, 7.135], [3.46, 8.271, 6.009], [4.123, 6.724, 12.288], [8.858, 8.914, 8.834], [5.643, 9.071, 8.617], [3.022, 8.695, 10.9], [2.117, 8.838, 8.434], [7.311, 4.863, 5.345], [4.976, 3.59, 5.293], [1.847, 2.175, 7.638], [2.095, 8.552, 6.835], [9.4, 7.518, 9.421], [10.182, 2.107, 14.059], [7.689, 0.546, 9.754], [9.296, 1.217, 6.176], [2.284, 6.032, 10.746], [3.103, 3.666, 9.496], [4.357, 10.012, 8.935], [9.771, 6.56, 8.16], [8.076, 6.93, 10.205], [6.4, 3.652, 8.126], [5.002, 7.804, 6.083], [8.697, 2.614, 5.6], [0.007, 7.725, 10.534], [8.28, 0.032, 5.626], [10.229, 0.252, 10.136], [8.049, 2.5, 11.707], [7.477, 3.584, 14.054], [9.009, -0.0, 9.07], [6.924, 10.245, 10.945], [4.378, 0.458, 15.811], [6.719, 10.214, 6.03], [3.318, 1.574, 5.772], [5.481, 2.404, 7.556], [1.563, 7.501, 12.814], [1.157, 1.616, 13.6], [8.514, 4.124, 6.157], [2.254, 0.56, 9.965], [6.064, 8.851, 5.406], [6.549, 2.515, 11.161], [5.859, 7.699, 14.18], [1.253, 4.799, 7.867], [5.312, 1.704, 16.246], [6.321, 2.544, 21.814], [9.578, 8.044, 16.951], [7.786, 2.541, 23.206], [9.501, 1.529, 17.616], [1.664, 1.31, 16.506], [1.068, 6.044, 21.817], [1.068, 9.548, 21.813], [1.071, 2.547, 21.823], [9.044, 9.557, 21.616], [3.832, 7.798, 23.572], [4.997, 0.868, 20.034], [2.101, 3.115, 18.86], [5.646, 6.124, 17.996], [6.638, 4.289, 23.636], [3.795, 9.558, 21.617], [2.53, 10.185, 15.654], [4.553, 2.488, 17.473], [3.83, 4.296, 23.583], [5.208, 7.792, 22.107], [7.791, 6.041, 23.205], [4.842, 4.25, 19.919], [1.393, 7.796, 23.625], [9.046, 2.545, 21.624], [5.202, 0.794, 22.106], [4.207, 6.174, 19.268], [3.332, 8.35, 15.677], [5.199, 7.766, 20.077], [10.452, 0.797, 22.108], [0.366, 4.003, 16.951], [7.796, 10.549, 17.812], [4.326, 9.571, 19.402], [6.644, 7.792, 23.632], [2.118, 7.261, 16.855], [9.314, 3.626, 12.911], [7.791, 9.545, 23.202], [3.89, 2.443, 19.445], [10.571, 1.052, 19.971], [9.731, 9.624, 18.314], [2.54, 6.044, 23.202], [6.318, 9.543, 21.817], [2.539, 2.545, 23.211], [9.078, 4.296, 23.579], [2.769, 0.309, 18.891], [1.387, 0.794, 23.635], [8.198, 6.728, 17.473], [5.953, 9.625, 18.124], [1.23, 9.294, 17.03], [10.112, 4.257, 19.992], [9.078, 0.793, 23.581], [0.426, 6.74, 18.022], [2.768, 5.51, 17.938], [9.016, 2.326, 19.547], [6.635, 0.794, 23.631], [8.01, 9.132, 16.25], [3.829, 0.797, 23.579], [1.39, 4.298, 23.637], [10.456, 7.797, 22.104], [0.783, 0.481, 18.228], [0.546, 6.103, 14.124], [10.454, 4.293, 22.111], [3.327, 7.952, 18.408], [9.045, 6.047, 21.62], [9.083, 7.798, 23.573], [3.798, 6.042, 21.62], [2.54, 9.548, 23.201], [3.796, 2.549, 21.625], [5.203, 4.29, 22.111], [6.877, 1.437, 16.504], [6.319, 6.04, 21.82], [0.898, 4.784, 18.593], [0.778, 4.585, 12.606], [0.177, 7.691, 15.303], [5.22, 5.123, 14.008], [7.62, 5.714, 19.348], [2.91, 4.021, 11.74], [2.627, 3.469, 16.18], [2.393, 2.585, 13.904], [0.416, 5.794, 11.06], [5.147, 2.786, 14.98], [9.55, 4.863, 14.526], [2.031, 5.706, 15.345], [1.414, 0.032, 13.949], [0.696, 2.826, 9.725], [8.743, 3.3, 16.25], [6.197, 6.978, 10.378], [8.02, 3.75, 18.414], [5.951, 7.948, 16.442], [7.629, 1.013, 19.51], [10.127, 9.139, 12.512], [8.966, 4.97, 11.478]]}, "run_times": ["melt and quench of 2 cells with the learned potential PET-MAD, 64 runs (162 atoms): 2,010 to 5,324 s each on 4 vCPUs (AMD EPYC, Intel Xeon).", "r²SCAN relaxation, 127 runs (162 atoms): 122 to 1,111 s each on 16 vCPUs (AMD EPYC, Intel Xeon).", "HSE06 single point, 4 runs (162 atoms): 418 to 564 s each on 16 vCPUs (AMD EPYC)."]}